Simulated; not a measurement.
{"formula": "ZnBeS2", "space_group": "I-42d", "property": "infrared spectrum", "method": {"name": "r²SCAN, from the harmonic vibrations at Γ and the Born charges", "program": "dft", "known_error": "In our tests of r²SCAN on 200 measured infrared and Raman lines of 41 crystals, half of the frequencies were within 1.6% and nine in ten within 7%, soft ones worst, but no intensity was compared with a measurement."}, "notes": ["By symmetry, the optical modes are A1 + 3B1, seen in Raman spectra alone; 3B2 + 6E, seen in both Raman and infrared spectra; and 2A2, seen in neither.", "Only a few kinds of bond are examined in naming a mode's motion, so it may also stretch others.", "The lines are at their harmonic, transverse frequencies. Stability away from Γ wasn't calculated. Intensities are areas, averaged over directions and for a mole of the formula as it's written. A relative one has the largest as 100, and is null where symmetry forbids the line. Brackets give the direction of the field that is absorbed. Only the main shares of the kinetic energy are given.", "The remaining notes are on the crystal's structure and ground state.", "The gap in r²SCAN is typically 20 to 30% too narrow, by our tests."], "structure": {"cell": {"a": 5.152, "c": 10.127}, "sites": [["Zn", "4a", 0, 0, 0], ["Be", "4b", 0, 0, 0.5], ["S", "8d", 0.284, 0.25, 0.125]], "relaxed_in": "r²SCAN", "starting_structure": "a calculated one from the Alexandria database"}, "values": {"infrared_active_lines": 9, "strongest_line_cm-1": 535, "its_intensity_km_per_mol": 851, "total_intensity_km_per_mol": 1787, "highest_polar_longitudinal_frequency_cm-1": 595, "lines": [{"frequency_cm-1": 117, "symmetry": "E (⊥ c)", "relative_intensity": 0, "raman_active": true, "kinetic_energy": "Zn 80%, S 19%"}, {"frequency_cm-1": 139, "symmetry": "B1", "relative_intensity": null, "raman_active": true, "kinetic_energy": "Zn 87%"}, {"frequency_cm-1": 166, "symmetry": "B2 (∥ c)", "relative_intensity": 4, "raman_active": true, "kinetic_energy": "S 43%, Zn 43%"}, {"frequency_cm-1": 211, "symmetry": "E (⊥ c)", "relative_intensity": 14, "raman_active": true, "kinetic_energy": "S 52%, Zn 37%"}, {"frequency_cm-1": 298, "symmetry": "E (⊥ c)", "relative_intensity": 10, "raman_active": true, "kinetic_energy": "S 75%, Zn 19%"}, {"frequency_cm-1": 318, "symmetry": "E (⊥ c)", "relative_intensity": 5, "raman_active": true, "kinetic_energy": "S 83%, Zn 17%"}, {"frequency_cm-1": 320, "symmetry": "A1", "relative_intensity": null, "raman_active": true, "kinetic_energy": "S 100%"}, {"frequency_cm-1": 321, "symmetry": "A2", "relative_intensity": null, "raman_active": false, "kinetic_energy": "S 100%"}, {"frequency_cm-1": 338, "symmetry": "B2 (∥ c)", "relative_intensity": 11, "raman_active": true, "kinetic_energy": "S 88%"}, {"frequency_cm-1": 344, "symmetry": "B1", "relative_intensity": null, "raman_active": true, "kinetic_energy": "S 85%"}, {"frequency_cm-1": 350, "symmetry": "A2", "relative_intensity": null, "raman_active": false, "kinetic_energy": "S 100%"}, {"frequency_cm-1": 490, "symmetry": "E (⊥ c)", "relative_intensity": 10, "raman_active": true, "kinetic_energy": "Be 86%", "motion": "stretches Be–S"}, {"frequency_cm-1": 513, "symmetry": "B2 (∥ c)", "relative_intensity": 58, "raman_active": true, "kinetic_energy": "Be 77%, S 23%", "motion": "stretches Be–S"}, {"frequency_cm-1": 535, "symmetry": "E (⊥ c)", "relative_intensity": 100, "raman_active": true, "kinetic_energy": "Be 89%", "motion": "stretches Be–S"}, {"frequency_cm-1": 557, "symmetry": "B1", "relative_intensity": null, "raman_active": true, "kinetic_energy": "Be 95%", "motion": "stretches Be–S"}]}, "ground_state": {"method": "r²SCAN", "program": "dft", "energy_above_hull_meV_per_atom": 13, "magnetic_order": "none"}, "notes_on_the_results": {"notes": ["The Born charges, as means over directions and each element's atoms, are 1.94 for Zn, 1.75 for Be and −1.84 for S."]}, "run_times": {"this_property": ["r²SCAN DFPT Γ-point phonons, permittivity and Born charges with their ground state (8 atoms, 75 k-points, further k-points of its own for the field's response): 38 s on 4 vCPUs (AMD EPYC)."]}}